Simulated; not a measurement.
{"formula": "CrPt3Cu2", "space_group": "Cmmm", "property": "orbital make-up of the electronic states", "method": {"name": "r²SCAN, with Löwdin's projections of the states", "program": "our DFT code", "known_error": "In our tests on 61 crystals, our DFT code and VASP agreed within 0.05 eV on a centre and 1 point on a share nine times in ten, but another choice of orbitals often changes a share by 10 to 60% of itself, and typically moves a centre by 0.1 eV, or by 0.3 for an early metal's d and 0.7 for a metal's p."}, "notes": ["Our DFT code projects the states on free atoms' orbitals, made orthogonal by Löwdin's method, and our own script averages over energy, so counts and shares are approximate.", "A shell's centre is the mean energy of the middle 80% of its filled states, over all its element's atoms, and its marks are the means around their 10% and 90% points. Its count includes its share of the bonds, so a formally empty shell has one too.", "Energies are from the Fermi level, and states are counted down to −12 eV, or −17 for Cr 3d. A shell may have gaps between its marks, so its centre is a mean and needn't be a level. Weight in a distant band can pull a mark far out, and the centre too.", "Densities of states are of both spins, and are converged to about 5%, except beside narrow peaks and in dips. Those at the Fermi level are averaged over about 0.1 eV, so beside a steep edge they take in its tail.", "The rest of the states lies in shells that aren't named, such as most elements' outer s, or in no orbital, as between the atoms. Most metals' empty p shells aren't projected on, so their neighbours' counts and shares take in part of that weight.", "These states are calculated without spin–orbit coupling, which would split Pt 5d.", "The remaining notes are on the crystal's structure and ground state.", "r²SCAN puts the magnetic metals Cr, Fe and Co too low in energy beside many of their compounds, so one that has been made can seem unstable, most of all where that element is among its competing phases.", "r²SCAN can give a metal moments that are too large, or that the real one lacks, and can choose the wrong order."], "values": {"filled_shells": {"Cr 3d": {"electrons_per_atom": 4.9, "centre_eV": -2.24, "lower_mark_eV": -5.2, "upper_mark_eV": -0.5}, "Pt 5d": {"electrons_per_atom": 9.1, "centre_eV": -3.47, "lower_mark_eV": -5.7, "upper_mark_eV": -1.0}, "Cu 3d": {"electrons_per_atom": 9.7, "centre_eV": -2.45, "lower_mark_eV": -4.4, "upper_mark_eV": -1.1}}, "states_at_the_fermi_level_per_eV_per_atom": 0.65, "mean_states_per_eV_per_atom_in_ranges_from_the_fermi_level": {"−1.5 to 0 eV": 1.26, "−0.3 to 0 eV": 0.7, "0 to 0.3 eV": 0.46, "0 to 1.5 eV": 0.42}, "shares_at_the_fermi_level_percent": {"Pt 5d": 43, "Cr 3d": 26, "Cu 3d": 13, "the rest": 17}, "states_at_the_fermi_level_per_eV_per_atom_of_its_element": {"Cr 3d": 1.02, "Pt 5d": 0.56, "Cu 3d": 0.25}}, "structure": {"cell": {"a": 3.906, "b": 11.708, "c": 7.21}, "sites": [["Cr", "4i", 0, 0.165, 0], ["Pt", "4k", 0, 0, 0.2528], ["Pt", "8n", 0, 0.334, 0.2494], ["Cu", "2b", 0.5, 0, 0], ["Cu", "2c", 0.5, 0, 0.5], ["Cu", "4j", 0, 0.1692, 0.5]], "relaxed_in": "r²SCAN", "starting_structure": "a calculated one from the Alexandria database"}, "ground_state": {"method": "r²SCAN", "program": "our DFT code", "energy_above_hull_meV_per_atom": 2, "magnetic_order": "antiferromagnetic"}, "notes_on_the_results": {"notes": ["Within 1.5 eV of the Fermi level the density of states, per eV and atom and averaged over about 0.1 eV, is highest (1.88) at −1.05 eV. Within 1.5 eV of the Fermi level it is lowest (0.27) at the upper end of that range."]}, "run_times": {"this_property": ["Our DFT code, r²SCAN single point with density of states (24 atoms, 10×10×10 k-mesh, 18×18×18 k-mesh for the density of states, spin-polarised): 9.8 min on 16 vCPUs (AMD EPYC)."]}}